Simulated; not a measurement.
{"formula": "Ti3V3Pd2", "space_group": "R32", "property": "magnetic ground state among collinear orders", "method": {"name": "r²SCAN", "program": "dft", "known_error": "On metals of V to Ni other than oxides and halides in our tests, it told rightly whether a magnet has a net moment or is an antiferromagnet in 82 of 96, made strong magnets' net moments 14% too large on average, and gave moments to 13 of 22 that have no magnetic order. Its competing phases and elements may have used any of our builds. Put on one zero, their energies agreed within 0.13 meV per atom in nine of ten, but about one magnetic run in fifty ended in another state."}, "notes": ["The moments are spins alone, and a site's is that within a sphere whose radius is about 0.4 of its atom's shortest bond.", "Plain r²SCAN's moments in the antiferromagnetic metals that we tested were about right where the measured ones are large, but 1 to 2 μB too high where those are about 2 μB or less. Plain r²SCAN also gives moments, small or large, to many metals that have no magnetic order."], "caution": "Some of these results are doubtful; see the notes after them.", "values": {"magnetic_order": "antiferromagnetic", "kind_of_order_is_decided_in_this_method": true, "net_moment_μB_per_formula_unit": 0.0, "site_moments_μB": {"V": [1.35, -1.35]}, "list_of_orders": [{"order": "the ground state's order (spins opposed in none of the V–V pairs at 2.96 Å and all at 3.02 Å)", "energy_meV_per_magnetic_atom": -38}, {"order": "spins opposed in none of the V–V pairs at 2.96 Å and 2/3 at 3.02 Å (0.2 to 1.0 μB on V)", "energy_meV_per_magnetic_atom": -25}, {"order": "spins opposed in 2/3 of the V–V pairs at 2.96 Å and all at 3.02 Å (0.7 to 1.3 μB on V)", "energy_meV_per_magnetic_atom": -18.0}, {"order": "spins opposed in 2/3 of the V–V pairs at 2.96 Å and 2/3 at 3.02 Å (0.6 to 1.0 μB on V)", "energy_meV_per_magnetic_atom": -4.3}, {"order": "no moments", "energy_meV_per_magnetic_atom": 0}]}, "structure": {"cell": {"a": 6.989, "c": 8.537}, "sites": [["Ti", "9d", 0.7446, 0, 0], ["V", "9e", 0.2439, 0, 0.5], ["Pd", "6c", 0, 0, 0.2458]], "relaxed_in": "r²SCAN", "starting_structure": "a calculated one from the Open Quantum Materials Database"}, "ground_state": {"method": "r²SCAN", "program": "dft", "energy_above_hull_meV_per_atom": 51}, "notes_on_the_results": {"notes": ["By their coarse meshes of k-points, the list's energies can be several meV off.", "Spins are parallel out to 2.95 Å, and opposed in all of the V–V pairs at 3.04 Å. The spins form alternating (001) layers, 2.8 Å apart. Only some starts reach its moments, and DFT often gives such a metal moments that the real one lacks, so this one's may not be real.", "This is the lowest state found from nine collinear starts. The list's distances and energies, per V, are from rougher runs with fewer k-points, on the structure relaxed from parallel spins. With the two compared states relaxed and with the full k-points, this state lies 51 meV per V below the state without moments."]}}